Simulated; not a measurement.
{"formula": "BiPdIrO6", "space_group": "P4_2nm", "property": "magnetic ground state among collinear orders", "method": {"name": "r²SCAN", "program": "The DFT code, and the DFT code for spin–orbit coupling, in r²SCAN's locally collinear form", "known_error": "On oxides and halides that come out as metals without a U in our tests, it told rightly whether a magnet has a net moment or is an antiferromagnet in 25 of 44, and gave moments to 32 of 38 that have no magnetic order. Its competing phases and elements may have used any of our builds. Put on one zero, their energies agreed within 0.13 meV per atom in nine of ten, but about one magnetic run in fifty ended in another state."}, "notes": ["The moments are spins alone, and a site's is that within a sphere whose radius is about 0.4 of its atom's shortest bond. That holds only a third to three quarters of a 4d or 5d ion's spin.", "A label such as O1 counts that element's sites, in the structure's order.", "The values with spin–orbit coupling rest on a further run, with no atom moved and the spins started along c. All the others leave it out.", "Without a U, r²SCAN can turn an insulating oxide or halide with moments into a metal.", "The magnetic orders were compared without spin–orbit coupling, which is strong on Ir, and can change which is lowest.", "r²SCAN can give a metal moments that are too large, or that the real one lacks, and can choose the wrong order."], "caution": "Some of these results are doubtful; see the notes after them.", "structure": {"cell": {"a": 4.72, "c": 9.807}, "sites": [["Bi", "2a", 0, 0, 0], ["Pd", "2a", 0, 0, 0.3314], ["Ir", "2a", 0, 0, 0.6694], ["O", "4c", 0.1773, 0.1773, 0.5035], ["O", "4c", 0.1948, 0.1948, 0.8233], ["O", "4c", 0.2103, 0.2103, 0.1736]], "relaxed_in": "r²SCAN", "starting_structure": "a calculated one from the Alexandria database"}, "values": {"magnetic_order": "ferromagnetic", "kind_of_order_is_decided_in_this_method": false, "net_moment_μB_per_formula_unit": 1.27, "magnetisation_T": 0.14, "site_moments_μB": {"Pd": 0.1, "Ir": 0.49, "O1": 0.03, "O2": 0.05, "O3": 0.13}, "spin_polarisation_at_fermi_level_percent": -10, "with_spin_orbit": {"sizes_of_spin_moments_μB": {"Ir": 0.45}, "net_spin_moment_μB_per_formula_unit": 1.24}, "without_it_on_the_same_k_points": {"sizes_of_spin_moments_μB": {"Ir": 0.5}, "net_spin_moment_μB_per_formula_unit": 1.35}, "list_of_orders": [{"order": "spins opposed in none of the Ir–Ir pairs at 4.72 Å and half at 5.93 Å", "energy_meV_per_magnetic_atom": -1.9}, {"order": "spins opposed in half of the Ir–Ir pairs at 4.72 Å and half at 5.93 Å", "energy_meV_per_magnetic_atom": -0.7}, {"order": "spins opposed in none of the Ir–Ir pairs at 4.72 Å and all at 5.93 Å", "energy_meV_per_magnetic_atom": -0.5}, {"order": "parallel spins", "energy_meV_per_magnetic_atom": 0}, {"order": "spins opposed in all of the Ir–Ir pairs at 4.72 Å and half at 5.93 Å", "energy_meV_per_magnetic_atom": 2.3}]}, "ground_state": {"method": "r²SCAN", "program": "The DFT code, and the DFT code for spin–orbit coupling, in r²SCAN's locally collinear form", "energy_above_hull_meV_per_atom": 94}, "notes_on_the_results": {"notes": ["By their coarse meshes of k-points, the list's energies can be several meV off.", "The polarisation is averaged over about 0.1 eV, and is negative since it favours the minority spin.", "The magnetic order is undecided, since the lowest states are too close to rank with confidence. One of them has opposed spins and no net moment, and the values are for another.", "This is the lowest state found from 11 collinear starts. The list's distances and energies, per Ir, are from rougher runs with fewer k-points, on the structure relaxed from parallel spins. With the full k-points, and relaxed only where that promised a gain, the best other state lies 0.3 meV per Ir higher. The list leaves out the state without moments, which lies at +205.", "With spin–orbit coupling, Ir's spin density can point many ways within each atom, and r²SCAN has no unique form for that. The run with it takes the locally collinear form, which follows the spin's direction at each point. The gap and Ir's spin can depend strongly on that choice, and on the code. The projected form, which is the DFT code's default and takes only the spin along one axis, tends to give narrower gaps, and the multicollinear form wider ones. None is known to be the most accurate.", "The integral of the spin density's size, whatever its direction, is 1.31 μB per formula unit with the coupling and 1.40 without it."]}}